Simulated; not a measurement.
{"formula": "MgGa2Br2Cl6", "space_group": "P-3", "property": "electric field gradients and quadrupole couplings", "method": {"name": "r²SCAN+rVV10", "program": "dft", "known_error": "In our tests on 74 crystals, 83 quadrupole couplings of various elements lay typically 10% from the measured ones, and within 25% four times in five, though small ones can be far off."}, "notes": ["The gradients are for atoms at rest. Vzz is the tensor's principal value of largest size. A coupling is the size of eQVzz/h, for the isotope's tabulated quadrupole moment Q (Stone, IAEA, INDC(NDS)-0833, 2021).", "The remaining notes are on the crystal's structure and ground state.", "The gap of a halide in r²SCAN+rVV10 is typically 25 to 35% too narrow, by our tests."], "structure": {"cell": {"a": 6.152, "c": 10.577}, "sites": [["Mg", "1a", 0, 0, 0], ["Ga", "2d", "1/3", "2/3", 0.2155], ["Br", "2d", "1/3", "2/3", 0.428], ["Cl", "6g", -0.0034, 0.3295, 0.1387]], "relaxed_in": "r²SCAN+rVV10", "starting_structure": "a calculated one from the Alexandria database"}, "values": {"sites": {"Mg": {"Vzz_1e21_V_per_m2": -0.077, "asymmetry": 0.0, "isotope": "25Mg", "quadrupole_coupling_size_MHz": 0.372, "highest_NQR_line_MHz": 0.111}, "Ga": {"Vzz_1e21_V_per_m2": -5.78, "asymmetry": 0.0, "isotope": "69Ga", "quadrupole_coupling_size_MHz": 23.9, "highest_NQR_line_MHz": 11.9}, "Br": {"Vzz_1e21_V_per_m2": 49.0, "asymmetry": 0.0, "isotope": "79Br", "quadrupole_coupling_size_MHz": 366, "highest_NQR_line_MHz": 183}, "Cl": {"Vzz_1e21_V_per_m2": 16.7, "asymmetry": 0.39, "Vzz_axis": "towards a neighbouring Ga", "isotope": "35Cl", "quadrupole_coupling_size_MHz": 33.0, "highest_NQR_line_MHz": 16.9}}}, "ground_state": {"method": "r²SCAN+rVV10", "program": "dft", "energy_above_hull_meV_per_atom": 39, "magnetic_order": "none"}, "notes_on_the_results": {"notes": ["By Löwdin's projections, Cl's p orbital along the axis of Vzz holds 1.65 electrons, and the two across it 1.92 each on average. These counts move charge from anions to cations, so they compare only between sites with like neighbours, and to about 0.03 electron. In our tests such counts followed large changes of a gradient, but not always those of about 10%."]}, "run_times": {"this_property": ["r²SCAN+rVV10 single point with electric field gradients (11 atoms, 150 k-points): 9 s on 16 vCPUs (Intel Xeon).", "r²SCAN+rVV10 single point (11 atoms, 150 k-points): 9 s on 16 vCPUs (Intel Xeon).", "Together these used 4.8 vCPU-minutes."]}}